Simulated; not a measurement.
{"case": "K as an interstitial at the interface of SiO₂ on Si(110), abrupt model", "method": "The results below are calculated by density functional theory, and not measured. Each follows the name of its functional. The learned potential PET-MAD relaxed 254 starting structures. From its lowest, the roomiest holes, forms found in other regions and displacements of the best, r²SCAN in our DFT code (PAW, 500 eV, Gaussian smearing of 0.1 eV) relaxed 36 to 0.02 eV/Å on a shifted 3×3 k-mesh, and gave the listed sites' values on 6×5. The slab has a dipole correction. Its two ends are held, at the distance that PET-MAD's relaxation or else the clean cell gave, unless r²SCAN's stress across it was over 0.3 GPa and so reset that. HSE06, also in our DFT code, ran on the whole cell at r²SCAN's structures. Its value is its difference from r²SCAN on 3×3, added to r²SCAN's. Taking that on 2×2 instead moves the energies and shifts that are given by up to 0.05 eV. For the lower density, only each region's lowest site, and any undistorted rival of a distorted one, were relaxed again by r²SCAN in a wider cell, with spin where they had it and values on 3×3. The meshes leave a change of under about 0.03 eV between the densities unresolved. A site has spin only where a moment is given. Nothing has spin–orbit coupling.", "check_against_measurements": "This method failed its check against measurements: at Si/SiO₂, r²SCAN missed six segregation energies from silicon's interior by 0.46 eV (root mean square), binding all five donors and acceptors 0.4 to 0.5 eV too weakly, and HSE06 did no better. Four energies that involve the oxide's interior put the dopant 2.5 to 4.6 eV too high there, and five potential steps missed measured changes in the band offset, mostly at unknown densities of dopant, by 1.06 eV, against 0.64 eV for guessing no change. No measurement tested the offsets themselves, which site is lowest, or any interface but SiO₂ on Si and on SiC.", "numerical_checks": "In 13 cases at insulators, r²SCAN single points in VASP came within 0.06 eV of our DFT code's for one segregation energy each and any shift, and a finer k-mesh moved those by up to 0.03 eV. A longer search found one lower site for that energy, of N by 0.18 eV, and a form of Se in Si that only a dense sheet can take.", "limits": "This is one ordered interface at 0 K, with one dopant atom in each cell. It has no steps, dislocations, vacancies, clusters or second phases, which can dominate a real sample, and nothing tests whether so much of the dopant would dissolve.", "interface": "Calculated figures here are r²SCAN's, unless another method is named. The slab has 30 Å of Si(110), at r²SCAN's lattice constant (a = 5.444 Å), under 16 Å of SiO₂. The oxide is one small network of SiO₄ tetrahedra, of about 2.2 g/cm³ on average, which stands in for the glass but repeats with the cell. The middle of its widest cage is about 2.9 Å from the nearest atom. No bond dangles, and hydrogen closes both outer faces. The cell has six Si atoms that bond both to O and to the semiconductor, with which they are counted. They lie in one plane, and each has one O neighbour. It is from 176 networks that were annealed by switching bonds under a model of springs. Of the denser ones with this bonding, the learned potential PET-MAD picked and annealed four of low energy, and r²SCAN's energies chose among those. A real interface has many local structures, and this is only one. It was relaxed in r²SCAN with its top free, and its outer atoms at both ends are held from then on. Two dozen coolings of 3 ps with PET-MAD, which began at 700 to 1900 K, all returned to it.", "definitions": "The segregation energy is that of the cell with K on the lowest site found at the interface, less that with it on the lowest found in one side's interior, both as an interstitial. It is negative where the dopant prefers the interface, which reaches from about 3.6 Å under the boundary to 3.0 Å over it. The boundary is the height at which Si, below, meets SiO₂. The energies in sites count from that lowest site at the interface. Every cell is neutral and has one dopant, so in an interior too the dopants form a sheet. Its carriers can pass to the other side, 1 to 2 nm away, so that reference isn't a bulk crystal's at a set Fermi level. The shift, or potential step, is the rise that the dopant gives to the bands of SiO₂ against those of Si, from the electrostatic potential at each side's deep atoms. K was also tried in place of O or Si, with DFT only where the potential put that near the lowest. Sites that replace different atoms are compared at the chemical potentials that the crystals Si and SiO₂ set, which is the oxygen-poor limit, with silica or germania in the quartz form.", "warnings": ["Some of these results are doubtful; see the notes after them."], "dopant_density_in_1e14_per_cm2": 1.59, "segregation_energy_eV": {"from the interior of Si": {"r2SCAN": -5.67, "HSE06": -5.48}, "from the interior of SiO₂": {"r2SCAN": null, "HSE06": null}}, "potential_step_eV": {"r2SCAN": -2.5, "HSE06": -2.63}, "lowest_site_at_the_interface": {"relaxed_in": "r2SCAN", "place": "the interface", "sort": "as an interstitial", "height_over_the_boundary_A": 2.2, "neighbours": "7 O at 2.66 to 3.01 Å"}, "partition_energy_eV": {"inside SiO₂ less inside Si": {"r2SCAN": null, "HSE06": null}}, "at_a_lower_density_in_r2SCAN": {"dopant_density_in_1e14_per_cm2": 0.8, "segregation_energy_eV": {"from the interior of Si": -6.01, "from the interior of SiO₂": null}, "potential_step_eV": -1.61, "neighbours_at_the_interface": "7 O at 2.69 to 2.95 Å"}, "over_all_sorts_of_site_in_r2SCAN": {"lowest_sort": {"at the interface": "in place of O", "inside Si": "in place of Si"}, "segregation_energy_eV": {"from the interior of Si": -5.83}, "potential_step_eV": -2.05}, "sites": [{"relaxed_in": "r2SCAN", "place": "the interior of Si", "sort": "as an interstitial", "height_over_the_boundary_A": -16.1, "neighbours": "10 Si at 2.57 to 2.87 Å", "counts_as_the_interface": false, "energy_eV": {"r2SCAN": 5.68}}, {"relaxed_in": "r2SCAN", "place": "the interior of Si", "sort": "in place of Si", "height_over_the_boundary_A": -14.2, "neighbours": "8 Si at 2.94 to 3.37 Å", "replaces_atom": 44, "moved_off_that_site_A": 0.9, "largest_move_of_another_atom_A": 0.9, "counts_as_the_interface": false, "energy_eV": {"r2SCAN": 5.46}}, {"relaxed_in": "r2SCAN", "place": "the interior of Si", "sort": "as an interstitial", "height_over_the_boundary_A": -14.1, "neighbours": "10 Si at 2.57 to 2.87 Å", "counts_as_the_interface": false, "energy_eV": {"r2SCAN": 5.67, "HSE06": 5.48}}, {"relaxed_in": "r2SCAN", "place": "the interface", "sort": "as an interstitial", "height_over_the_boundary_A": -2.4, "neighbours": "10 Si at 2.56 to 2.97 Å", "counts_as_the_interface": true, "energy_eV": {"r2SCAN": 5.62}, "potential_step_eV": {"r2SCAN": -0.73}}, {"relaxed_in": "r2SCAN", "place": "the interface", "sort": "in place of O", "height_over_the_boundary_A": 1.9, "neighbours": "5 O at 2.62 to 2.87 Å", "replaces_atom": 129, "moved_off_that_site_A": 3.0, "largest_move_of_another_atom_A": 1.3, "moment_muB": {"r2SCAN": 1.0}, "counts_as_the_interface": true, "energy_eV": {"r2SCAN": -0.37, "HSE06": -0.45}, "potential_step_eV": {"r2SCAN": -2.05, "HSE06": -2.12}}, {"relaxed_in": "r2SCAN", "place": "the interface", "sort": "as an interstitial", "height_over_the_boundary_A": 2.0, "neighbours": "6 O at 2.68 to 2.90 Å", "counts_as_the_interface": true, "energy_eV": {"r2SCAN": 0.1, "HSE06": 0.11}, "potential_step_eV": {"r2SCAN": -2.39, "HSE06": -2.51}}, {"relaxed_in": "r2SCAN", "place": "the interface", "sort": "as an interstitial", "height_over_the_boundary_A": 2.2, "neighbours": "7 O at 2.66 to 3.01 Å", "counts_as_the_interface": true, "energy_eV": {"r2SCAN": 0.0, "HSE06": 0.0}, "potential_step_eV": {"r2SCAN": -2.5, "HSE06": -2.63}}, {"relaxed_in": "r2SCAN", "place": "the interface", "sort": "as an interstitial", "height_over_the_boundary_A": 2.3, "neighbours": "6 O at 2.55 to 2.97 Å", "counts_as_the_interface": true, "energy_eV": {"r2SCAN": 0.27}, "potential_step_eV": {"r2SCAN": -2.46}}, {"relaxed_in": "r2SCAN", "place": "the interior of SiO₂", "sort": "as an interstitial", "height_over_the_boundary_A": 9.1, "neighbours": "5 O at 2.75 to 2.90 Å", "counts_as_the_interface": false, "energy_eV": {"r2SCAN": 1.0}, "raises_the_upper_ends_levels_against_the_lowers_by_eV": {"r2SCAN": -3.09}}], "change_in_an_electrons_potential_energy": {"about": "In r²SCAN, with the dopant on that lowest site: the median over the other atoms in slices of 4 Å, against the deep atoms of Si.", "height_over_the_boundary_A": [-30, -27, -23, -18, -13, -9, -5, -2, 2, 6, 10, 14, 16], "eV": [0.01, 0.01, 0.01, -0.01, -0.04, -0.12, -0.28, -0.66, -1.81, -2.5, -2.5, -2.51, -2.51]}, "why_null": ["For r²SCAN's segregation energy from SiO₂, HSE06's segregation energy from SiO₂, r²SCAN's partition energy, HSE06's partition energy and the lower density's energy from SiO₂: inside SiO₂ the dopant trades charge with Si, so that its energy there is largely that of charging the slab, and depends on its depth."], "structures": {"about": "Cartesian positions in Å, both relaxed in r²SCAN. The doped one has the lowest site at the interface, and began from PET-MAD's relaxed structure. Atoms count from 1.", "cell": [[6.668, 0.0, 0.0], [0.0, 9.4299, 0.0], [0.0, 0.0, 60.9829]], "boundary_z": 37.24, "held_atoms": [91, 92, 93, 94, 95, 96, 97, 98, 99, 100, 101, 102, 104, 106, 117, 118, 125, 126, 127, 128, 137, 143, 154, 155, 166], "clean": ["Si 4.571 6.279 36.645", "Si 4.229 8.581 36.469", "Si 6.435 0.035 36.541", "Si 2.240 3.144 36.678", "Si 2.342 5.548 36.614", "Si 6.650 2.376 36.576", "Si 3.304 2.419 34.663", "Si 5.580 3.126 34.613", "Si 3.209 0.052 34.579", "Si 1.186 6.282 34.656", "Si 5.652 5.469 34.716", "Si 0.985 8.660 34.629", "Si 2.216 3.166 32.716", "Si 4.475 6.299 32.797", "Si 4.385 8.659 32.703", "Si 2.254 5.518 32.715", "Si 6.608 0.000 32.681", "Si 0.001 2.353 32.690", "Si 5.564 5.518 30.839", "Si 5.549 3.158 30.787", "Si 1.079 8.649 30.774", "Si 1.122 6.297 30.797", "Si 3.300 0.005 30.772", "Si 3.328 2.365 30.798", "Si 4.448 6.295 28.897", "Si 4.425 8.651 28.858", "Si 6.644 0.012 28.855", "Si 2.217 3.151 28.871", "Si 2.225 5.507 28.873", "Si 6.659 2.371 28.864", "Si 3.327 2.365 26.945", "Si 5.549 3.153 26.941", "Si 3.319 0.007 26.935", "Si 1.109 6.295 26.949", "Si 5.553 5.510 26.962", "Si 1.097 8.653 26.938", "Si 2.216 3.151 25.020", "Si 4.441 6.294 25.031", "Si 4.435 8.651 25.015", "Si 2.218 5.509 25.023", "Si 6.657 0.008 25.014", "Si 6.661 2.366 25.018", "Si 5.551 5.508 23.102", "Si 5.550 3.151 23.094", "Si 1.103 8.651 23.092", "Si 1.106 6.293 23.097", "Si 3.326 0.007 23.091", "Si 3.328 2.364 23.095", "Si 4.440 6.293 21.175", "Si 4.439 8.650 21.168", "Si 6.661 0.006 21.167", "Si 2.217 3.149 21.170", "Si 2.217 5.507 21.172", "Si 6.662 2.364 21.169", "Si 3.329 2.363 19.245", "Si 5.552 3.149 19.244", "Si 3.329 0.005 19.243", "Si 1.107 6.292 19.246", "Si 5.552 5.506 19.248", "Si 1.106 8.649 19.244", "Si 2.219 3.148 17.320", "Si 4.442 6.291 17.322", "Si 4.441 8.648 17.319", "Si 2.219 5.505 17.321", "Si 6.664 0.004 17.319", "Si 6.664 2.362 17.320", "Si 5.553 5.504 15.397", "Si 5.554 3.147 15.395", "Si 1.108 8.648 15.395", "Si 1.108 6.290 15.396", "Si 3.331 0.003 15.394", "Si 3.331 2.361 15.396", "Si 4.443 6.289 13.471", "Si 4.443 8.647 13.470", "Si 6.666 0.003 13.470", "Si 2.220 3.146 13.470", "Si 2.220 5.503 13.471", "Si 6.666 2.360 13.471", "Si 3.333 2.359 11.547", "Si 5.555 3.145 11.547", "Si 3.332 0.002 11.546", "Si 1.109 6.289 11.547", "Si 5.555 5.502 11.547", "Si 1.110 8.646 11.547", "Si 2.221 3.145 9.626", "Si 4.443 6.288 9.626", "Si 4.446 8.644 9.626", "Si 2.223 5.501 9.627", "Si 6.666 0.002 9.626", "Si 0.001 2.357 9.626", "Si 5.557 5.501 7.713", "Si 5.557 3.143 7.713", "Si 1.111 8.644 7.713", "Si 1.111 6.287 7.713", "Si 3.334 0.000 7.713", "Si 3.334 2.357 7.713", "H 4.857 5.996 6.500", "H 6.257 2.648 6.500", "H 0.411 9.139 6.500", "H 1.811 5.792 6.500", "H 4.034 8.935 6.500", "H 2.634 2.852 6.500", "Si 4.274 1.048 41.180", "Si 6.272 7.637 53.025", "Si 4.802 2.743 46.006", "Si 1.332 0.347 51.787", "Si 0.425 6.705 47.900", "Si 3.953 4.402 43.784", "Si 2.494 8.519 49.244", "Si 0.577 8.476 45.537", "Si 4.828 5.593 39.703", "Si 6.190 1.071 43.746", "Si 1.871 2.492 42.396", "Si 2.249 1.293 47.078", "Si 6.578 4.804 42.022", "Si 1.967 6.720 43.481", "Si 3.644 4.397 51.388", "Si 1.376 5.058 53.202", "Si 4.918 6.892 50.216", "Si 0.308 3.654 47.938", "Si 3.022 7.815 40.930", "Si 0.970 3.230 50.886", "Si 4.476 2.793 38.754", "Si 1.809 8.033 38.304", "H 2.606 0.671 52.447", "H 4.770 3.609 51.876", "H 1.354 4.396 54.510", "H 5.333 7.725 54.144", "O 3.150 8.764 37.726", "O 1.012 1.420 43.235", "O 1.479 2.662 47.446", "O 5.158 1.238 42.516", "O 6.112 6.730 49.164", "O 3.151 2.434 37.880", "O 2.795 1.695 41.339", "O 1.851 7.340 48.343", "O 2.905 5.140 52.645", "O 1.627 7.459 44.861", "O 4.143 4.142 39.559", "O 6.168 5.502 40.614", "O 6.495 7.634 46.705", "O 0.851 3.527 41.676", "O 5.483 7.236 51.678", "O 4.911 1.679 39.835", "O 5.569 3.108 47.370", "O 1.568 8.754 50.550", "O 3.301 5.856 43.693", "O 0.481 8.817 37.865", "O 3.603 1.708 46.306", "O 6.211 9.009 44.397", "O 5.806 2.084 44.934", "O 5.246 4.325 42.812", "O 2.604 0.478 48.426", "O 0.521 4.199 52.108", "O 0.326 9.074 52.838", "O 2.570 3.403 50.676", "O 1.343 0.333 46.149", "O 1.835 8.144 39.901", "O 2.863 3.289 43.377", "O 5.754 3.048 37.795", "O 0.614 5.165 47.426", "O 4.194 8.904 40.903", "O 3.713 6.426 40.514", "O 0.188 3.654 49.548", "O 2.327 7.825 42.374", "O 0.743 6.530 53.349", "O 4.311 4.130 45.334", "O 1.723 6.467 37.855", "O 0.627 1.699 51.241", "O 3.970 8.090 49.709", "O 5.160 6.146 38.209", "O 4.092 5.506 50.300", "O 0.724 5.819 42.975"], "doped": ["Si 4.611 6.229 36.521", "Si 4.300 8.525 36.330", "Si 6.491 -0.014 36.351", "Si 2.218 3.136 36.549", "Si 2.380 5.521 36.489", "Si 6.634 2.334 36.401", "Si 3.311 2.368 34.580", "Si 5.560 3.115 34.492", "Si 3.251 0.005 34.470", "Si 1.214 6.240 34.551", "Si 5.679 5.443 34.596", "Si 1.042 8.605 34.490", "Si 2.226 3.131 32.631", "Si 4.497 6.272 32.685", "Si 4.421 8.622 32.590", "Si 2.286 5.477 32.614", "Si 6.633 -0.030 32.567", "Si 0.019 2.317 32.595", "Si 5.588 5.486 30.735", "Si 5.565 3.127 30.694", "Si 1.109 8.618 30.670", "Si 1.144 6.265 30.704", "Si 3.325 -0.023 30.671", "Si 3.346 2.334 30.710", "Si 4.467 6.268 28.799", "Si 4.451 8.622 28.760", "Si 6.666 -0.015 28.757", "Si 2.233 3.125 28.784", "Si 2.247 5.479 28.779", "Si 6.680 2.341 28.772", "Si 3.345 2.340 26.857", "Si 5.567 3.128 26.852", "Si 3.340 -0.017 26.842", "Si 1.128 6.269 26.857", "Si 5.572 5.485 26.865", "Si 1.118 8.627 26.842", "Si 2.233 3.129 24.932", "Si 4.458 6.272 24.938", "Si 4.454 8.629 24.921", "Si 2.235 5.486 24.931", "Si 6.675 -0.014 24.921", "Si 6.678 2.343 24.927", "Si 5.566 5.488 23.008", "Si 5.566 3.131 23.004", "Si 1.119 8.631 22.998", "Si 1.122 6.273 23.006", "Si 3.342 -0.013 22.999", "Si 3.343 2.344 23.005", "Si 4.454 6.275 21.082", "Si 4.453 8.633 21.075", "Si 6.675 -0.011 21.076", "Si 2.231 3.132 21.080", "Si 2.231 5.489 21.080", "Si 6.676 2.346 21.078", "Si 3.340 2.348 19.154", "Si 5.563 3.134 19.154", "Si 3.340 -0.010 19.151", "Si 1.118 6.277 19.154", "Si 5.563 5.491 19.155", "Si 1.117 8.634 19.151", "Si 2.228 3.135 17.229", "Si 4.451 6.278 17.229", "Si 4.450 8.636 17.226", "Si 2.228 5.493 17.228", "Si 6.673 -0.008 17.227", "Si 6.673 2.350 17.227", "Si 5.560 5.494 15.303", "Si 5.561 3.137 15.303", "Si 1.115 8.638 15.301", "Si 1.116 6.280 15.303", "Si 3.338 -0.007 15.302", "Si 3.338 2.351 15.302", "Si 4.449 6.282 13.378", "Si 4.448 8.639 13.376", "Si 6.671 -0.005 13.377", "Si 2.226 3.138 13.378", "Si 2.225 5.496 13.377", "Si 6.671 2.353 13.377", "Si 3.336 2.354 11.453", "Si 5.558 3.140 11.453", "Si 3.335 -0.003 11.453", "Si 1.113 6.283 11.453", "Si 5.559 5.497 11.453", "Si 1.114 8.640 11.452", "Si 2.223 3.142 9.532", "Si 4.445 6.286 9.532", "Si 4.447 8.642 9.531", "Si 2.224 5.498 9.531", "Si 6.668 -0.001 9.532", "Si 0.002 2.355 9.531", "Si 5.557 5.501 7.617", "Si 5.557 3.143 7.617", "Si 1.111 8.644 7.617", "Si 1.111 6.287 7.617", "Si 3.334 0.000 7.617", "Si 3.334 2.357 7.617", "H 4.857 5.996 6.404", "H 6.257 2.648 6.404", "H 0.411 9.139 6.404", "H 1.811 5.792 6.404", "H 4.034 8.935 6.404", "H 2.634 2.852 6.404", "Si 4.238 1.033 41.206", "Si 6.272 7.637 53.025", "Si 4.761 2.790 46.015", "Si 1.332 0.347 51.787", "Si 0.428 6.699 47.896", "Si 3.939 4.439 43.776", "Si 2.492 8.520 49.240", "Si 0.562 8.470 45.509", "Si 4.845 5.568 39.606", "Si 6.148 1.092 43.778", "Si 1.844 2.505 42.461", "Si 2.220 1.289 47.072", "Si 6.539 4.778 41.989", "Si 1.927 6.701 43.409", "Si 3.644 4.397 51.388", "Si 1.376 5.058 53.202", "Si 4.917 6.894 50.214", "Si 0.274 3.655 47.949", "Si 3.006 7.784 40.832", "Si 0.967 3.231 50.887", "Si 4.435 2.750 38.675", "Si 1.894 8.007 38.140", "H 2.606 0.671 52.447", "H 4.770 3.609 51.876", "H 1.354 4.396 54.510", "H 5.333 7.725 54.144", "O 3.259 8.739 37.650", "O 0.986 1.430 43.294", "O 1.410 2.629 47.453", "O 5.153 1.274 42.519", "O 6.104 6.740 49.151", "O 3.052 2.432 37.898", "O 2.749 1.678 41.398", "O 1.851 7.336 48.343", "O 2.905 5.140 52.645", "O 1.598 7.490 44.767", "O 4.198 4.091 39.542", "O 6.158 5.491 40.596", "O 6.512 7.607 46.679", "O 0.807 3.468 41.658", "O 5.483 7.236 51.678", "O 4.833 1.644 39.838", "O 5.516 3.154 47.386", "O 1.564 8.759 50.544", "O 3.298 5.895 43.650", "O 0.580 8.851 37.743", "O 3.556 1.759 46.302", "O 6.155 9.029 44.420", "O 5.768 2.110 44.959", "O 5.212 4.300 42.791", "O 2.605 0.472 48.412", "O 0.521 4.199 52.108", "O 0.326 9.074 52.838", "O 2.566 3.408 50.671", "O 1.342 0.313 46.134", "O 1.896 8.229 39.762", "O 2.825 3.327 43.412", "O 5.761 2.866 37.775", "O 0.621 5.156 47.437", "O 4.171 8.881 41.006", "O 3.722 6.415 40.418", "O 0.168 3.653 49.559", "O 2.197 7.739 42.225", "O 0.743 6.530 53.349", "O 4.297 4.180 45.329", "O 1.787 6.434 37.791", "O 0.627 1.699 51.243", "O 3.966 8.093 49.713", "O 5.199 6.089 38.132", "O 4.096 5.506 50.300", "O 0.707 5.724 42.996", "K 7.569 1.482 39.400"]}, "notes_on_the_results": {"warnings": ["At the interface r²SCAN puts K 0.37 eV lower in place of O, so the main values aren't those of its lowest site.", "In r²SCAN a site at the interface is only 0.10 eV over the interface's lowest and gives a shift of −2.39 eV, so the shift hangs on which is taken.", "The bands still bend where they're read, so that r²SCAN's shift changes by 0.05 eV across those layers.", "The doped cell has a partly filled band. So its step includes the band bending in Si by any carriers that balance the dopant's charge, and isn't a change in the band offset.", "Inside Si, r²SCAN puts K 0.21 eV lower in place of Si, so the main value from there isn't counted from its lowest site.", "In r²SCAN the segregation energy from Si changes by −0.34 eV at the lower density, so the main value isn't a lone dopant's."]}, "run_times": ["r²SCAN relaxation in our DFT code, 49 runs (173 to 347 atoms): 79 to 1,156 s each on 16 vCPUs (AMD EPYC).", "search of the dopant's sites with the learned potential PET-MAD (173 atoms): 756 s on 16 vCPUs (AMD EPYC).", "r²SCAN single point in our DFT code, 27 runs (2 to 347 atoms): 4 to 451 s each on 16 vCPUs (AMD EPYC).", "run in our DFT code that needed a larger machine (174 atoms): 599 s on 16 vCPUs (AMD EPYC).", "r²SCAN relaxation in our DFT code (174 atoms): 290 s on 32 vCPUs (AMD EPYC).", "r²SCAN single point in our DFT code (173 atoms): 356 s on 32 vCPUs (AMD EPYC).", "r²SCAN single point in our DFT code (173 atoms): 4,403 s on 32 vCPUs (AMD EPYC).", "HSE06 single point in our DFT code, 5 runs (173 to 174 atoms): 136 to 179 s each on 32 vCPUs (AMD EPYC).", "HSE06 single point in our DFT code, 6 runs (2 to 174 atoms): 7 to 148 s each on 16 vCPUs (AMD EPYC).", "HSE06 single point in our DFT code (173 atoms): 389 s on 60 vCPUs (Intel Xeon).", "r²SCAN band edges of a bulk crystal in our DFT code, 2 runs (2 atoms): 4 to 5 s each on 16 vCPUs (AMD EPYC).", "HSE06 band edges of a bulk crystal in our DFT code (2 atoms): 6 s on 16 vCPUs (AMD EPYC)."]}